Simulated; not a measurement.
{"formula": "HgAuUTe3", "space_group": "Cmcm", "property": "Bader charges", "method": {"name": "r²SCAN+rVV10, with Bader's analysis of the density", "program": "our DFT code", "known_error": "In our tests on over 100 crystals, our DFT code's and VASP's mean charges of an element differed by 0.01 e in the median, and by about 0.3 e at most, in perchlorates, where our DFT code's match a calculation with all the electrons."}, "notes": ["Sites are numbered by element in the order of the structure's list, and are given only where an element's atoms differ by 0.05 e or more.", "A Bader charge is not an oxidation state: in a salt it's usually smaller, and in an alloy it also counts how the atoms share the space.", "Our own script averages the atoms' charges, and gives any maximum of the density on a bond between two like atoms of a non-metal or metalloid to those atoms.", "Electrons between the atoms, as in an electride, count as an atom's unless the density has a maximum there.", "The values leave out spin–orbit coupling.", "The remaining notes are on the crystal's structure and ground state.", "A partly filled 5f shell has several states in r²SCAN, and a calculation can end in one that is up to 0.1 eV per atom above the lowest, with another gap and another ranking of the magnetic orders. In our tests, r²SCAN's volumes for metals with moments on uranium ran from 4% too small to 7% too large.", "DFT can miss strong correlation in the 5f bands of uranium, so the real states at the Fermi level may be quite different.", "r²SCAN+rVV10 can give a metal moments that are too large, or that the real one lacks, and can choose the wrong order."], "caution": "The crystal's structure or ground state is in some doubt; see the notes after the results.", "structure": {"cell": {"a": 4.151, "b": 15.183, "c": 11.051}, "sites": [["Hg", "4c", 0, 0.2509, 0.25], ["Au", "4c", 0, 0.5286, 0.25], ["U", "4a", 0, 0, 0], ["Te", "4c", 0, 0.9055, 0.25], ["Te", "8f", 0, 0.3571, 0.5593]], "relaxed_in": "r²SCAN+rVV10", "starting_structure": "a calculated one from the Alexandria database"}, "values": {"mean_charges_e": {"Hg": 0.12, "Au": -0.5, "U": 1.71, "Te": -0.44}, "charges_of_unlike_sites_e": {"Te1": -0.28, "Te2": -0.52}, "mean_basin_volumes_Å3": {"Hg": 28.1, "Au": 24.7, "U": 21.8, "Te": 33.2}}, "ground_state": {"method": "r²SCAN+rVV10", "program": "our DFT code", "energy_above_hull_meV_per_atom": 89, "magnetic_order": "ferromagnetic", "kind_of_order_is_decided_in_this_method": false}, "notes_on_the_results": {"notes": ["The remaining notes are on the crystal's structure and ground state.", "The ground state's moments on uranium are the spins alone, without the orbital moments that spin–orbit coupling brings. The real moments on uranium, and their order, may be quite different, and in many such metals they vanish.", "The magnetic order is undecided, since the lowest states are too close to rank with confidence."]}, "run_times": {"this_property": ["Our DFT code, r²SCAN+rVV10 single point with Bader charges (12 atoms, 320 k-points, spin-polarised): 4.2 min on 16 vCPUs (Intel Xeon)."]}}